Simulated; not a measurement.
{"property": "local vibrational modes of a defect", "host": "bulk 2H-MoS₂", "formula": "MoS2", "defect": "N on a site of S paired with Ti on a site of Mo", "symbol": "N_S–Ti_Mo", "charge": "-1", "space_group_of_the_host": "P6_3/mmc", "series": ["Local modes of N on a site of S paired with another defect, in bulk 2H-MoS₂", "Local modes of N_S–Ti_Mo in bulk 2H-MoS₂, by charge", "Local modes of N_S–Ti_Mo(-1) across hosts"], "method": "Every value is calculated by DFT, and not measured, in the plane-wave PAW program VASP 6.6.1, and is in the meta-GGA r²SCAN unless it's under another method's name. The cell has 72 sites, on the measured lattice (Physical Review B 65, 0921051, 2002), with one mean-value k-point, a cutoff of 500 eV and the PAW files Mo_sv_GW, N_GW_new, S_GW and Ti_sv_GW. Its charge has a uniform background, and its forces no correction for that. Each run began with a rough one in PBEsol, from neutral atoms, whose mismatch in charge can set off a BRMIX warning there. The form and spin that it starts from were the lowest at this charge in HSE06, in a search of many sites, shapes and spins in our DFT code, on an earlier build, in which this charge is stable for some Fermi levels. That leaves out states whose carrier spreads into the host's bands. Such a search misses a lower form in about 4% of cases. r²SCAN relaxed that start, and moved the light atom (N#1) by ±0.02 Å along three axes. The other force constants began as the perfect supercell's in r²SCAN, with guessed springs for new bonds. Those that a local mode needs were then calculated, by further moves along it, until at least 95% of it lay along calculated moves. That analysis is by our own code. To compare methods, the screened hybrid HSE06 and the GGAs PBEsol and RPBE were each set to relax the defect in that cell, and to move it there along the highest of those modes, up to three (only the highest of a degenerate set), allowing for a small change in their shape. All keep that one lattice. Each method's own would change its values. There is no dispersion term, spin–orbit coupling, temperature or zero-point expansion of the lattice.", "lab_check": "For modes of heavier atoms, r²SCAN passed a check against 45 measured lines in semiconductors, with none in an oxide. It found no mode for one. Its harmonic values of the rest were 2.0% off on average and 9% at worst, and its changes between defects in one host were 8% off, with the right sign in 269 of the 270 that were over 3%. HSE06 was about 2% off, and PBEsol and RPBE 3 to 4% too low. Over both H and heavier atoms, 45 isotope shifts were 4.6% off. Most of the measured lines were read in abstracts, reviews and tables, and no mode in a gap of the host's bands was among them.", "known_error": "In 95 defects in oxides, nitrides and other crystals with wide gaps, a cell of about twice this size changed local modes by 0.5% on average and 2.6% at most, but for one that relaxed otherwise. A 2×2×2 k-mesh changed those of about 120 defects by 0.2% on average and 3% at most. Harder PAW files at 950 eV changed 115 defects' modes by 0.5% on average and 7% at most. Moving every atom changed three defects' by at most 0.2%. A mode near a band's edge can count as local in one cell and not in another, and one can be missed if it's weakly localised, above all in a gap, or if it lies mostly on a displaced neighbour. Under 1,000 cm⁻¹ HSE06's values, which come from its forces, are now and then rough. ", "definitions": "A local mode here lies outside the perfect crystal's phonon bands (over 1% above their top, or in a gap and 2.5% clear of them), and has at least 30% of its kinetic energy on the light atoms and their neighbours. The defect's other atoms may have modes of their own, which are given apart, and only where they were calculated and lie over 2% above the bands. The point group is that of the atoms within about 3 Å of the defect, to 0.05 Å. Modes that it makes degenerate are given as one, at their mean, since the cell's shape and its k-points can split them, and can lower the point group too. Wavenumbers are harmonic unless they're called anharmonic, and are for each element's commonest isotope. Whether a mode shows in infrared absorption or Raman scattering isn't calculated. A light atom's force constants and own wavenumbers are with every other atom held, along its three principal axes, and aren't lines of a spectrum. Its quartiles are those of the wavenumbers among which its kinetic energy along that axis is shared once all atoms move. Inside the host's bands these are rough, since they rest mostly on the perfect crystal's force constants, and are no sharp lines. A small v is a vacancy.", "structure_in_r²SCAN": {"shape": "One N lies 0.62 Å from a 3-fold site of S, with 1 Ti at 1.96 Å and 2 Mo at 1.98 Å. One Ti lies on a 6-fold site of Mo, with 1 N at 1.96 Å, 5 S at 2.42 to 2.49 Å and 2 Mo at 3.02 to 3.03 Å. Those two atoms are 1.96 Å apart.", "point_group": "Cs", "atoms_Å": {"N#1": "0.000 0.000 0.000", "Ti#2": "-1.507 0.873 0.908", "Mo#3": "1.516 0.841 0.947", "Mo#4": "0.032 -1.740 0.955", "S#5": "0.029 -0.016 2.651", "S#6": "-1.578 2.767 2.431", "S#7": "-1.564 2.745 -0.629", "S#8": "-3.183 -0.015 2.429", "S#9": "-3.156 -0.011 -0.628"}, "largest_force_left_eV/Å": 0.009}, "electrons_in_r²SCAN": {"net_spin_μB": 0, "least_gap_within_one_spin_at_the_k_point_eV": 0.68, "energies_of_other_net_spins_above_it_unrelaxed_eV": {"2 μB": 0.54}}, "top_of_the_host's_phonon_bands_in_r²SCAN": "476 cm⁻¹, from the force constants of a perfect cell of 120 sites. Those lack the long-range field of the longest longitudinal optical waves, which may lie higher, or in a gap. Without that field a gap among the optical bands can also close, and a mode in it then isn't listed.", "local_modes": [{"r²SCAN_wavenumber_cm⁻¹": 623, "degeneracy": 1, "lies": "31% above the host's phonon bands", "shares_of_its_kinetic_energy": {"N#1": 0.89, "Mo#3": 0.04, "Mo#4": 0.04, "S#5": 0.02}, "moves_for_a_longest_of_1": {"N#1": "-0.54 0.26 -0.80", "Mo#3": "0.07 0.01 0.05", "Mo#4": "0.03 -0.06 0.05", "S#5": "-0.01 0.00 0.10"}, "changes_of_bonds_with_those_moves": {"N#1–Ti#2": -0.12, "N#1–Mo#3": 0.76, "N#1–Mo#4": 0.7}, "direction_of_N#1's_move": "37° from the c axis", "isotopes_in_r²SCAN": [{"change": "¹⁵N in place of ¹⁴N at N#1", "wavenumber_cm⁻¹": 604, "shift_cm⁻¹": -18.6}], "by_method_cm⁻¹": {"r²SCAN": 623, "HSE06": 635, "PBEsol": 612, "RPBE": 604}, "methods'_range_as_%_of_their_mean": 5.1}, {"r²SCAN_wavenumber_cm⁻¹": 576, "degeneracy": 1, "lies": "21% above the host's phonon bands", "motion": "It mainly stretches Ti#2–N#1.", "shares_of_its_kinetic_energy": {"N#1": 0.82, "Ti#2": 0.12}, "moves_for_a_longest_of_1": {"N#1": "0.73 -0.40 -0.56", "Ti#2": "-0.16 0.09 0.09", "S#5": "0.02 -0.01 0.09"}, "changes_of_bonds_with_those_moves": {"N#1–Ti#2": 1.2, "N#1–Mo#3": -0.1}, "direction_of_N#1's_move": "56° from the c axis", "isotopes_in_r²SCAN": [{"change": "¹⁵N in place of ¹⁴N at N#1", "wavenumber_cm⁻¹": 560, "shift_cm⁻¹": -15.9}, {"change": "⁴⁶Ti in place of ⁴⁸Ti at Ti#2", "wavenumber_cm⁻¹": 578, "shift_cm⁻¹": 1.5}], "by_method_cm⁻¹": {"r²SCAN": 576, "HSE06": 582, "PBEsol": 569, "RPBE": 559}, "methods'_range_as_%_of_their_mean": 4.0}, {"r²SCAN_wavenumber_cm⁻¹": 522, "degeneracy": 1, "lies": "10% above the host's phonon bands", "shares_of_its_kinetic_energy": {"N#1": 0.91, "Mo#4": 0.03, "Mo#3": 0.02}, "moves_for_a_longest_of_1": {"N#1": "0.47 0.88 -0.02", "Mo#3": "-0.05 -0.04 0.00", "Mo#4": "-0.01 -0.06 0.00", "S#5": "0.03 0.05 0.00"}, "changes_of_bonds_with_those_moves": {"N#1–Mo#3": -0.78, "N#1–Mo#4": 0.83}, "direction_of_N#1's_move": "89° from the c axis", "isotopes_in_r²SCAN": [{"change": "¹⁵N in place of ¹⁴N at N#1", "wavenumber_cm⁻¹": 506, "shift_cm⁻¹": -15.9}], "by_method_cm⁻¹": {"r²SCAN": 522, "HSE06": 512, "PBEsol": 527, "RPBE": 511}, "methods'_range_as_%_of_their_mean": 3.1}, {"r²SCAN_wavenumber_cm⁻¹": 273, "degeneracy": 1, "lies": "in the gap between the host's phonon bands, from 241 to 287 cm⁻¹", "motion": "It's mostly a motion of other atoms, with under a tenth of its kinetic energy on N#1.", "shares_of_its_kinetic_energy": {"Ti#2": 0.25, "S#5": 0.15, "S#9": 0.13, "S#7": 0.13, "N#1": 0.06}, "moves_for_a_longest_of_1": {"N#1": "-0.52 0.33 0.67", "Ti#2": "-0.89 0.46 0.04", "Mo#3": "0.19 0.04 -0.01", "Mo#4": "0.04 -0.15 -0.02", "S#5": "0.79 -0.48 0.20", "S#6": "0.10 0.02 0.16", "S#7": "-0.26 0.73 -0.42", "S#8": "-0.03 -0.15 0.20", "S#9": "-0.73 -0.15 -0.50"}, "isotopes_in_r²SCAN": [{"change": "¹⁵N in place of ¹⁴N at N#1", "wavenumber_cm⁻¹": 272, "shift_cm⁻¹": -0.6}]}, {"r²SCAN_wavenumber_cm⁻¹": 264, "degeneracy": 1, "lies": "in the gap between the host's phonon bands, from 241 to 287 cm⁻¹", "motion": "It's mostly a motion of other atoms, with under a tenth of its kinetic energy on N#1.", "shares_of_its_kinetic_energy": {"S#5": 0.34, "Mo#3": 0.14, "Mo#4": 0.14, "S#8": 0.07, "S#6": 0.06, "Ti#2": 0.04}, "moves_for_a_longest_of_1": {"N#1": "0.08 -0.03 0.22", "Ti#2": "-0.25 0.13 0.04", "Mo#3": "0.34 0.14 0.01", "Mo#4": "0.05 -0.36 0.01", "S#5": "-0.76 0.42 -0.49", "S#6": "-0.13 0.34 0.23", "S#7": "0.03 -0.07 -0.02", "S#8": "-0.36 -0.08 0.27", "S#9": "0.11 0.02 -0.02"}, "changes_of_bonds_with_those_moves": {"N#1–Ti#2": 0.24, "N#1–Mo#3": 0.17, "N#1–Mo#4": 0.19}, "isotopes_in_r²SCAN": [{"change": "³⁴S in place of ³²S at S#5", "wavenumber_cm⁻¹": 261, "shift_cm⁻¹": -2.9}]}], "light_atoms_in_r²SCAN": [{"atom": "N#1", "neighbours_Å": {"Ti#2": 1.964, "Mo#3": 1.976, "Mo#4": 1.985}, "principal_axes": [{"axis": "-0.63 0.31 -0.71", "force_constant_eV/Å²": 18.2, "own_wavenumber_cm⁻¹": 594, "quartiles_cm⁻¹": [620, 620, 620]}, {"axis": "0.63 -0.34 -0.70", "force_constant_eV/Å²": 14.6, "own_wavenumber_cm⁻¹": 533, "quartiles_cm⁻¹": [580, 580, 580]}, {"axis": "0.46 0.89 -0.02", "force_constant_eV/Å²": 13.1, "own_wavenumber_cm⁻¹": 504, "quartiles_cm⁻¹": [520, 520, 520]}]}], "bonds_by_method_Å": {"N#1–Ti#2": {"r²SCAN": 1.964, "HSE06": 1.955, "PBEsol": 1.963, "RPBE": 1.977}}, "host_crystal": {"primitive_cell_Å": ["3.1690 0.0000 0.0000", "-1.5845 2.7444 0.0000", "0.0000 0.0000 12.3240"], "supercell_matrices": {"72 sites": [[2, 4, 0], [2, -2, 0], [-1, 0, -1]]}}, "run_times": ["r²SCAN relaxation, force constants and local modes, in VASP, in the small cell (72 atoms): 5,305 s on 16 vCPUs (AMD EPYC).", "HSE06 relaxation and displacements, in VASP, in the small cell (72 atoms): 4,481 s on 32 vCPUs (Intel Xeon).", "PBEsol relaxation and displacements, in VASP, in the small cell (72 atoms): 777 s on 16 vCPUs (AMD EPYC).", "RPBE relaxation and displacements, in VASP, in the small cell (72 atoms): 596 s on 16 vCPUs (Intel Xeon).", "r²SCAN single point at another spin, in VASP, in the small cell (72 atoms): 220 s on 16 vCPUs (AMD EPYC)."]}